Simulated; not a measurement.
{"film": "amorphous Ga–Zn oxide (Ga:Zn = 2:1)", "defect": "one H in an oxygen vacancy", "method": "Plane-wave PAW DFT in VASP 6.6.1, with the potentials In_d, Ga_d_GW, Zn, O and H, at 450 eV, in a periodic amorphous cell of about 72 metal atoms, made self-consistent at the one k-point (¼, ¼, ¼). Each run begins with a rough one in PBEsol, which in a charged cell gives a BRMIX warning, as it starts from neutral atoms. Every run is a single point at a structure that r²SCAN relaxed in our DFT code, in a cell that a learned potential had quenched. A defect's structure is a minimum from a search about one site. It needn't be the lowest there, nor its charge the stable one. The cell has one defect for about 100 O, and a uniform background cancels any charge. Its O are matched to the perfect film's by the least movement, which also names any vacant site, and a distance from the defect is from the nearest of that site and its H. r²SCAN and LAK are meta-GGAs, and HSE06 is a screened hybrid. A shift is a core electron's binding energy, as XPS sees it, less its element's mean in the perfect cell. An initial-state shift has no hole, and is that of the depth of r²SCAN's 1s level, for the metals too. A shift with the hole comes from the cost in total energy of taking an electron from one atom's O 1s, In 3d, Ga 2p or Zn 2p shell and out of the cell, while the valence electrons relax, without spin, and the atoms and the other core electrons are held. That cost less the 1s level's depth is set against its mean over eight O, or two atoms of that metal, drawn at random from the perfect cell, and the difference is added to the initial-state shift. A defect's cell is aligned with the perfect one on the levels of the half of the atoms that lie furthest from the defect. The atoms described are any hydroxyl's O, the nearest metal to any H on metal and, where electrons are trapped, the nearby metal or pair of metals whose spheres gain most s electrons in r²SCAN. Beside an H, those must also match the metals that hold the electrons in our DFT code. If that leaves no O or no metal, the most changed one is added, which is that within 4 Å whose 1s level the defect moves most, up or down. In, Ga and Zn count as bonded to O within 2.65, 2.35 and 2.5 Å, and to H within 2.45, 2.2 and 2.25, and H to O within 1.3.", "film's_making": "The film is modelled by 8 cubic, periodic and stoichiometric cells of 168 atoms, with no surface and no hydrogen of their own. A learned potential cooled each from a melt, at 10 K/ps from 1,900 to 700 K, at no pressure. r²SCAN relaxed the cells to zero pressure, though a cube keeps a shear stress of about 1 GPa, and aged them: it put a vacancy (neutral, and +2) or a proton at each O, or a hydride beside each metal atom, relaxed, undid that and relaxed again, and kept any form that was over 0.04 eV lower with no O–O or metal–metal bond. A wider search can still find lower ones. A sputtered or ALD film isn't made so, and its structure may differ.", "known_errors": "An initial-state shift can have the wrong sign beside a defect: in our first 450 or so defects, r²SCAN's hole added 0.4 to 1.0 eV at a hydroxyl, and took 0.3 to 1.0 eV from a metal with trapped electrons, 0.2 ± 0.1 from a hydride's metal and 0.1 ± 0.2 from an O beside a vacancy. Beside a charged defect that was alone, with no free carriers, the shifts would be roughly 0.2 eV higher for each positive charge and lower for each negative one, which can be 100% of them, and that isn't added. The few drawn atoms leave the zero of the shifts with a hole unsure by about 0.04 eV, or 8% of a shift of 0.5 eV. In five defects' cells, a cutoff of 600 eV or four k-points moved r²SCAN's shifts by at most 0.01 eV, or 2% of their mean size. Between gases, such shifts were within about 5% of those of PySCF with all electrons, though each metal had only two or three gases. No larger cell was tried, and no second code has repeated a film.", "lab_check": "Against hydroxyls' measured O 1s shifts in eight crystalline hydroxides and oxyhydroxides, r²SCAN's were 14% (0.16 eV) off on average, mostly too small, which passes our bar of 25%. LAK's and HSE06's were 12% off. In amorphous InGaZnO₄, ZnGa₂O₄ and ZnAl₂O₄, seven separations of O 1s from a metal's line, less the same in that metal's own oxide, were 92% (0.23 eV) off in r²SCAN, which misses that bar, though the sources themselves scatter by 0.1 to 0.3 eV. The shifts of metal–metal bonds in GaSe and InSe had the right sign and were 33% too small, but are too few for a test. No shift at a vacancy or a hydride was checked.", "series": "XPS shifts: single H atoms in oxygen vacancies in amorphous Ga–Zn oxide (Ga:Zn = 2:1)", "cell": {"name": "cell 1, site 96, from a later search", "atoms_with_no_defect": "Ga48 Zn24 O96", "side_Å": 12.83, "film's_density_g/cm³": 5.08}, "charge": "−1", "hydrogen_is": "H on metal", "metals_about_the_vacant_site_in_the_perfect_film": "Ga2Zn", "atoms_within_4_Å_of_the_defect_or_described_below,_by_their_numbers_in_this_cell,_xyz_in_Å": "the vacant site: 0.05 1.49 0.39; H 167: 0.00 0.00 0.00; Ga 12: -0.55 0.85 1.48; Ga 17: -0.77 0.45 -1.40; Zn 53: -0.36 3.13 1.11; O 153: 0.92 0.63 -2.28; O 121: -1.82 -1.10 -1.49; O 76: -2.36 0.50 1.01; O 102: -0.20 -0.54 2.69; O 123: 2.73 -0.67 -0.07; O 79: 2.63 2.38 -0.41; O 158: 0.37 3.66 -1.48; O 103: -1.61 1.98 -1.93; O 119: 0.27 -2.84 0.60; Ga 3: 2.54 0.73 -1.30; Ga 37: 1.76 -2.34 -0.30; Ga 26: -2.71 -1.15 0.30; O 128: 2.04 1.90 2.78; Ga 44: 2.79 2.85 1.38; Ga 40: -0.43 -2.39 2.25; O 93: -1.44 4.47 0.29; O 165: 1.22 -2.54 -2.00; O 141: -0.23 3.84 2.93; Ga 25: -1.55 4.03 -1.52; O 97: -2.15 -2.54 1.29; Zn 70: 0.46 2.45 -3.08; Ga 4: 2.18 3.94 -1.51; Zn 50: -0.70 -2.66 -2.58; O 101: 2.14 4.58 1.33; Zn 48: -3.58 1.74 1.94", "about_this_form": ["A wider search in r²SCAN has since found a lower form at this site and charge.", "Its H is bonded as at charge +1, and metals nearby trap the two further electrons. Except in Ga-rich films with no In, such forms nearly always lie over their site's form at +1 in HSE06, even with the Fermi level at the conduction edge."], "atoms": [{"line": "O 1s of atom 141", "is": "the most changed O within 4 Å", "neighbours_(and_how_many_O_each_metal_has)": "Ga at 1.86 Å (4 O), Zn at 1.96 Å (2 O), Zn at 1.98 Å (5 O)", "from_the_defect_Å": 3.47, "in_the_perfect_film": "Ga at 1.88 Å (4 O), Ga at 1.89 Å (4 O), Zn at 2.13 Å (5 O)", "moved_from_there_Å": 1.06, "initial-state_shift_in_r²SCAN_eV": -0.32, "of_which_the_change_from_the_perfect_film_eV": -0.74, "shift_with_the_hole_eV": {"r²SCAN": -0.56, "LAK": -0.6, "HSE06": -0.57}}, {"line": "Ga 2p of atom 17", "is": "the nearest metal to an H on metal", "neighbours": "O at 1.83, 1.87 and 1.91 Å; H at 1.65 Å; nearest metal Zn at 2.89 Å", "from_the_defect_Å": 1.65, "in_the_perfect_film": "O at 1.83, 1.86, 1.87 and 1.92 Å; nearest metal Zn at 2.77 Å", "moved_from_there_Å": 0.46, "initial-state_shift_in_r²SCAN_eV": 0.76, "of_which_the_change_from_the_perfect_film_eV": 0.63, "shift_with_the_hole_eV": {"r²SCAN": 0.45, "LAK": 0.5, "HSE06": 0.49}}, {"line": "Ga 2p of atom 12", "is": "a metal with a share of the trapped electrons", "neighbours": "O at 1.88 and 1.90 Å; H at 1.79 Å; nearest metal Zn at 2.32 Å", "from_the_defect_Å": 1.4, "in_the_perfect_film": "O at 1.85, 1.85, 1.86 and 1.89 Å; nearest metal Zn at 2.94 Å", "moved_from_there_Å": 0.65, "s_electrons_gained_in_r²SCAN": 0.19, "initial-state_shift_in_r²SCAN_eV": 0.3, "of_which_the_change_from_the_perfect_film_eV": 0.1, "shift_with_the_hole_eV": {"r²SCAN": -0.2, "LAK": -0.19, "HSE06": -0.19}}, {"line": "Zn 2p of atom 53", "is": "a metal with a share of the trapped electrons", "neighbours": "O at 1.91 and 1.96 Å; nearest metal Ga at 2.32 Å", "from_the_defect_Å": 1.83, "in_the_perfect_film": "O at 1.95, 1.98, 2.01 and 2.08 Å; nearest metal Ga at 2.86 Å", "moved_from_there_Å": 0.86, "s_electrons_gained_in_r²SCAN": 0.15, "initial-state_shift_in_r²SCAN_eV": 1.0, "of_which_the_change_from_the_perfect_film_eV": 0.7, "shift_with_the_hole_eV": {"r²SCAN": 0.32, "LAK": 0.3, "HSE06": 0.28}}], "other_atoms_within_4_Å": {"columns": "the atom (and its neighbours), its distance from the defect in Å, its initial-state shift in r²SCAN, and the change in that from the perfect film, in eV", "rows": ["O 153 (Ga2Zn2) 2.54 0.86 0.23", "O 121 (Ga2Zn2, was Ga2Zn) 2.60 0.66 0.53", "O 76 (Ga2Zn) 2.62 0.03 0.03", "O 102 (Ga3) 2.76 0.54 0.03", "O 123 (Ga3) 2.81 1.04 0.13", "O 79 (Ga3) 2.84 0.78 0.06", "O 158 (Ga2Zn, was Ga2Zn2) 2.88 -0.47 -0.04", "O 103 (Ga2Zn2) 2.90 0.04 0.12", "O 119 (Ga2Zn) 2.92 -0.32 0.01", "Ga 3 (4 O) 2.94 0.59 0.22", "Ga 37 (4 O) 2.95 -0.04 0.07", "Ga 26 (4 O) 2.96 0.09 0.30", "O 128 (Ga2Zn) 3.13 0.16 -0.09", "Ga 44 (4 O) 3.21 0.48 -0.10", "Ga 40 (5 O) 3.31 -0.19 -0.04", "O 93 (Ga2Zn) 3.33 -0.07 -0.09", "O 165 (Ga2Zn) 3.46 -0.23 0.10", "Ga 25 (5 O) 3.56 0.10 0.02", "O 97 (Ga2Zn) 3.57 -0.25 0.07", "Zn 70 (5 O) 3.62 0.35 0.08", "Ga 4 (4 O) 3.76 0.26 0.04", "Zn 50 (4 O, was 3 O) 3.77 0.18 -0.37", "O 101 (Ga3, was Ga2Zn) 3.85 0.51 -0.37", "Zn 48 (4 O) 3.96 -0.17 0.32"]}, "initial-state_shifts_in_r²SCAN_of_the_cell's_95_O": {"mean_change_from_the_perfect_film_of_the_15_within_4_Å_eV": 0.0, "greatest_eV": {"here": 1.04, "at_the_same_sites_in_the_perfect_film": 0.99}, "number_over_+0.8_eV": {"here": 3, "at_the_same_sites_in_the_perfect_film": 5}}, "rough_addition_to_the_shifts_beside_the_defect_if_it_were_alone,_with_no_background_or_free_carriers,_as_a_point_charge_in_the_film's_calculated_static_permittivity_eV": -0.25, "mean_seconds_for_one_hole_on_16_vCPUs,_with_the_last_two_starting_from_r²SCAN's_orbitals": {"the start in PBEsol": 236, "r²SCAN": 283, "LAK": 337, "HSE06": 2907}, "run_times": ["r²SCAN ground state, with core levels and field gradients, in VASP, 2 runs (168 atoms): 358 to 550 s each on 16 vCPUs (AMD EPYC, Intel Xeon).", "single points with a core hole in r²SCAN, then LAK, then HSE06, in VASP, 4 runs (168 atoms): 3,524 to 4,428 s each on 16 vCPUs (AMD EPYC).", "LAK ground state, with core levels and field gradients, in VASP (168 atoms): 653 s on 16 vCPUs (AMD EPYC).", "HSE06 ground state, with core levels and field gradients, in VASP (168 atoms): 3,933 s on 16 vCPUs (AMD EPYC)."]}